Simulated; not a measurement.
{"formula": "Li2Ba2TeO6", "space_group": "R-3m", "property": "band gap", "method": {"name": "HSE06, without phonons or spin–orbit coupling, but for the values that name the coupling", "program": "dft", "known_error": "In our tests on crystals other than halides to which it gave 4 to 6 eV, HSE06 missed 14 measured band gaps by 0.4 eV on average, nearly always too narrow, and 28 edges of absorption by as much, either way."}, "notes": ["The change that spin–orbit coupling makes to the gap is from HSE06 made self-consistent with it."], "structure": {"cell": {"a": 5.789, "c": 15.433}, "sites": [["Li", "6c", 0, 0, 0.4215], ["Ba", "6c", 0, 0, 0.2321], ["Te", "3a", 0, 0, 0], ["O", "18h", 0.1548, 0.8452, 0.0744]], "relaxed_in": "r²SCAN", "starting_structure": "a calculated one from the Alexandria database"}, "values": {"band_gap_eV": 4.66, "gap_type": "direct", "valence_top_at": "Γ", "conduction_bottom_at": "Γ", "least_direct_gap_eV": 4.66, "band_gap_with_spin_orbit_eV": 4.67, "least_direct_gap_with_spin_orbit_eV": 4.67}, "ground_state": {"method": "r²SCAN", "program": "dft", "energy_above_hull_meV_per_atom": 4, "band_gap_eV": 3.59, "band_gap_with_spin_orbit_eV": 3.6, "magnetic_order": "none"}, "run_times": {"this_property": ["HSE06 single point with band energies (11 atoms, 50 k-points, bands at 2 k-points): 22 s on 16 vCPUs (Intel Xeon).", "HSE06 single point (11 atoms, 3×3×3 k-mesh): 11 s on 16 vCPUs (Intel Xeon).", "HSE06+SOC single point (11 atoms, 3×3×3 k-mesh): 53 s on 16 vCPUs (Intel Xeon).", "Together these used 23 vCPU-minutes."]}}